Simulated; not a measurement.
{"formula": "Mn2Rh5AlB2", "space_group": "P4/mbm", "property": "Bader charges", "method": {"name": "r²SCAN, with Bader's analysis of the density", "program": "our DFT code", "known_error": "In our tests on over 100 crystals, our DFT code's and VASP's mean charges of an element differed by 0.01 e in the median, and by about 0.3 e at most, in perchlorates, where our DFT code's match a calculation with all the electrons."}, "notes": ["Sites are numbered by element in the order of the structure's list, and are given only where an element's atoms differ by 0.05 e or more.", "A Bader charge is not an oxidation state: in a salt it's usually smaller, and in an alloy it also counts how the atoms share the space.", "Our own script averages the atoms' charges, and gives any maximum of the density on a bond between two like atoms of a non-metal or metalloid to those atoms.", "Electrons between the atoms, as in an electride, count as an atom's unless the density has a maximum there.", "The remaining notes are on the crystal's structure and ground state.", "r²SCAN can give a metal moments that are too large, or that the real one lacks, and can choose the wrong order."], "values": {"mean_charges_e": {"Mn": 0.98, "Rh": -0.8, "Al": 1.97, "B": 0.04}, "charges_of_unlike_sites_e": {"Rh1": -0.43, "Rh2": -0.89}, "mean_basin_volumes_Å3": {"Mn": 10.8, "Rh": 16.8, "Al": 5.4, "B": 6.7}}, "structure": {"cell": {"a": 9.274, "c": 2.889}, "sites": [["Mn", "4g", 0.177, 0.677, 0], ["Rh", "2c", 0, 0.5, 0.5], ["Rh", "8j", 0.0701, 0.2143, 0.5], ["Al", "2a", 0, 0, 0], ["B", "4g", 0.3733, 0.8733, 0]], "relaxed_in": "r²SCAN", "starting_structure": "a calculated one from the Alexandria database"}, "ground_state": {"method": "r²SCAN", "program": "our DFT code", "energy_above_hull_meV_per_atom": 0, "magnetic_order": "antiferromagnetic"}, "run_times": {"this_property": ["Our DFT code, r²SCAN single point with Bader charges (40 atoms, 180 k-points, spin-polarised): 1.9 min on 16 vCPUs (AMD EPYC)."]}}